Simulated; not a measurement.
{"formula": "Rb3TlBr4", "space_group": "I4/mmm", "property": "refractive index and optical absorption", "method": {"name": "r²SCAN with spin–orbit coupling, by independent particles, with the shift that would give HSE06's gap without the coupling, and without excitons, local fields or phonons", "program": "dft", "known_error": "In our tests it missed 15 measured gaps of compounds of Tl, Pb or Bi by 0.4 eV on average, mostly too low, and eight refractive indices were 4% too high."}, "notes": ["Each transition is smeared by 0.1 eV, which limits how well an onset is placed.", "In our tests on five halides of Tl or Pb, HSE06's gap with the coupling was 0.4 to 1.0 eV narrower than the measured one.", "The remaining notes are on the crystal's structure and ground state.", "Without spin–orbit coupling, the gap in r²SCAN+rVV10 of a halide of Tl or Pb is typically about 10% too narrow.", "With spin–orbit coupling a gap in r²SCAN+rVV10 is usually too narrow, so it needn't be nearer the real one than the gap without."], "values": {"refractive_index_at_long_wavelengths": 1.77, "electronic_permittivity": 3.12, "refractive_index_at_589_nm": 1.82, "refractive_index_at_589_nm_by_polarisation": {"across c": 1.83, "along c": 1.8}, "birefringence_at_long_wavelengths": 0.016, "birefringence_at_589_nm": 0.028, "abbe_number": 18, "onset_of_direct_absorption_at_1_per_μm_eV": 3.62, "onset_above_band_gap_eV": 0.0, "onset_of_direct_absorption_at_10_per_μm_eV": 4.27, "direct_absorption_at_589_nm_per_μm": 0, "efficiency_of_an_ideal_solar_cell_0.5_μm_thick_by_direct_absorption_percent": 0.8}, "structure": {"cell": {"a": 6.778, "c": 13.56}, "sites": [["Rb", "2a", 0, 0, 0], ["Rb", "4d", 0, 0.5, 0.25], ["Tl", "2b", 0, 0, 0.5], ["Br", "4c", 0, 0.5, 0], ["Br", "4e", 0, 0, 0.2543]], "relaxed_in": "r²SCAN+rVV10", "starting_structure": "a calculated one from the Alexandria database"}, "ground_state": {"method": "r²SCAN+rVV10", "program": "dft", "energy_above_hull_meV_per_atom": 11, "magnetic_order": "none"}, "notes_on_the_results": {"notes": ["Every transition is moved up by 0.40 eV, which without the coupling would make the least direct gap 4.26 eV, as in HSE06. The coupling narrows r²SCAN's least direct gap by 0.63 eV, to 3.22 eV, which the shift makes 3.62 eV. It narrows r²SCAN's band gap by 0.61 eV, and the same change turns the 4.23 eV in HSE06 into 3.62 eV.", "Some polarisation reaches 1 per μm at 3.62 eV, and at 3.84 eV all of them do, a spread of 0.22 eV. By axis, it is first reached at 3.62 eV across c and 3.84 eV along c.", "Up to 11 eV, the mean ε₂, smoothed by 0.1 eV, has peaks of 2.6 at 5.5 eV, 2.7 at 6.4 eV, 3.2 at 8.6 eV and 2.9 at 10.3 eV.", "Without the coupling, by the same functional and shift, absorption would reach 1 per μm at 4.26 eV, which is 0.03 eV above its band gap of 4.23 eV; the spread between polarisations would be 0.57 eV; the index at 589 nm would be 1.80; the Abbe number would be 21.6; a film's efficiency would be 0.0%."]}, "run_times": {"this_property": ["r²SCAN single point, 2 runs (8 atoms): 5 s (32 k-points) and 9 s (147 k-points) on 4 vCPUs.", "r²SCAN single point with band energies, 2 runs (8 atoms, 32 k-points): 8 s (bands at 18 k-points) and 16 s (bands at 41 k-points) on 4 vCPUs.", "HSE06 single point with band energies (8 atoms, 16 k-points, bands at 2 k-points): 16 s on 16 vCPUs (Intel Xeon).", "r²SCAN+SOC single point with band energies (8 atoms, 32 k-points, with a search for the band edges over many further k-points): 16 s on 16 vCPUs (Intel Xeon).", "r²SCAN+SOC single point with independent-particle optics (8 atoms, 75 k-points, 4,800-point k-mesh for the optics, 174 bands): 5.8 min on 16 vCPUs (AMD EPYC).", "r²SCAN single point with independent-particle optics (8 atoms, 75 k-points, 4,800-point k-mesh for the optics, 87 bands): 44 s on 16 vCPUs (AMD EPYC).", "r²SCAN single point with independent-particle optics (8 atoms, 75 k-points, 87 bands, k·p interpolation between the k-points): 31 s on 4 vCPUs (Intel Xeon).", "Together these used 2.0 vCPU-hours."]}}